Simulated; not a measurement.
{"formula": "CaBiO2F", "space_group": "P2_1/m", "property": "surface energy and band edges", "of": {"face": "(0 0 1)", "termination": "Bi, with O at 0.30 Å beneath it as cut"}, "method": {"name": "r²SCAN on a slab, with HSE06 for the band edges that are marked so", "program": "dft", "known_error": "In our tests on ten faces, ionisation energies were on average 0.4 eV off in HSE06 and 0.8 in r²SCAN, and up to 1.1 and 1.7 too low (MgO), and seven faces' affinities 0.3 and 0.4 eV off on average, and up to 0.9 and 1.2; the surface energy is untested."}, "notes": ["The band edges are the crystal's own, and leave out the face's states in the gap.", "The cut breaks 8.3 Bi–O (2.22 Å) bonds per nm², for the two new faces together.", "The slab is bare and stoichiometric. A learned potential (PET-OMat) chose its cut and starting positions, from which r²SCAN relaxed it, with its middle held. A reconstruction may have been missed.", "The remaining notes are on the crystal's structure and ground state.", "With spin–orbit coupling a gap in r²SCAN is usually too narrow, so it needn't be nearer the real one than the gap without."], "structure": {"cell": {"a": 6.124, "b": 3.955, "c": 7.905, "beta": 118.42}, "sites": [["Ca", "2e", 0.2131, 0.25, 0.4583], ["Bi", "2e", 0.2148, 0.25, 0.9563], ["O", "2e", 0.9637, 0.25, 0.0864], ["O", "2e", 1.0362, 0.25, 0.6611], ["F", "2e", 0.5271, 0.25, 0.3781]], "relaxed_in": "r²SCAN", "starting_structure": "a calculated one from the Open Quantum Materials Database", "slab": {"atoms": 30, "thickness_A": 20.9, "surface_cell": {"a": 3.96, "b": 6.12, "gamma": 90.0}}}, "values": {"surface_energy_J_per_m2": 0.67, "ionisation_energy_eV": 4.72, "electron_affinity_eV": 1.75, "ionisation_energy_hse06_eV": 5.01, "electron_affinity_hse06_eV": 1.5, "gap_at_face_eV": 1.82, "empty_surface_states_below_conduction_bottom_eV": 1.15, "tensile_surface_stress_averaged_over_directions_N_per_m": 2.0, "outer_atoms_move_out_from_slab_middle_A": {"Bi": -0.07}}, "ground_state": {"method": "r²SCAN", "program": "dft", "energy_above_hull_meV_per_atom": 51, "magnetic_order": "none"}, "notes_on_the_results": {"notes": ["The values leave out spin–orbit coupling, which takes the crystal's gap from 2.97 to 2.84 eV, and can move both band edges.", "The remaining notes are on the crystal's structure and ground state.", "Without spin–orbit coupling, a wide gap in r²SCAN of an oxide of Bi is typically within about 10% of the measured edge of absorption."]}, "run_times": {"this_property": ["The learned potential PET-OMat, first guess at the structure, which DFT may not use (10 atoms): 11 s on 4 vCPUs (AMD EPYC).", "The learned potential PET-OMat, screening and relaxations of candidate slabs, 3 runs (at most 128 atoms): from 45 s (1 face) to 5.0 min (14 faces) on 16 vCPUs, summing to 6.8 min.", "r²SCAN relaxation in a fixed cell, 6 runs (15 k-points, cell with vacuum): from 9 s (20 atoms, 5 steps) to 47 s (40 atoms, 8 steps) on 16 vCPUs, summing to 2.0 min.", "r²SCAN single point, 5 runs (cell with vacuum): from 9 s (30 atoms, 18 k-points) to 35 s (40 atoms, 18 k-points) on 16 vCPUs, summing to 84 s.", "r²SCAN single point, 7 runs: from 15 s (10 atoms, 90 k-points) to 55 s (30 atoms, 8 k-points, cell with vacuum) on 4 vCPUs, summing to 3.4 min.", "r²SCAN single point with band energies, 3 runs (bands at 26 k-points, cell with vacuum): from 19 s (30 atoms, 24 k-points) to 36 s (40 atoms, 18 k-points) on 16 vCPUs (AMD EPYC), summing to 87 s.", "r²SCAN single point with band energies, 2 runs (10 atoms, 48 k-points, bands at 1 k-point): 6 to 9 s each on 4 vCPUs (AMD EPYC).", "HSE06 single point with band energies (10 atoms, 48 k-points, bands at 5 k-points): 11 s on 16 vCPUs (AMD EPYC).", "HSE06 single point, 3 runs (8 k-points, cell with vacuum): from 13 s (20 atoms) to 96 s (30 atoms) on 16 vCPUs, summing to 3.1 min.", "Together these used 4.2 vCPU-hours.", "These runs were for 3 cuts of its faces together."]}}